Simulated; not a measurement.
{"formula": "Mg2Si", "space_group": "P-62m", "property": "band gap", "method": {"name": "HSE06, without phonons or spin–orbit coupling", "program": "dft", "known_error": "In our tests HSE06 closed several narrow gaps, of up to 0.3 eV, and an optical one of 0.75 eV. A zero can also be false where the real crystal has a lower symmetry."}, "structure": {"cell": {"a": 7.02, "c": 4.104}, "sites": [["Mg", "3f", 0.4065, 0, 0], ["Mg", "3g", 0.7441, 0, 0.5], ["Si", "1a", 0, 0, 0], ["Si", "2d", "1/3", "2/3", 0.5]], "relaxed_in": "r²SCAN", "starting_structure": "a calculated one from the Alexandria database"}, "values": {"band_gap_eV": 0.0}, "measured": ["Measured on Mg2Si (Fm-3m): band gap 0.77 eV (extrapolated to 0 K).", "Measured on Mg2Si (antifluorite, Fm-3m): band gap 0.78 eV.", "Measured on Mg2Si (Fm-3m): band gap 0.78 eV (optical indirect gap)."], "ground_state": {"method": "r²SCAN", "program": "dft", "energy_above_hull_meV_per_atom": 96, "band_gap_eV": 0.0, "magnetic_order": "none"}, "notes_on_the_results": {"notes": ["The remaining notes are on the crystal's structure and ground state.", "The crystal lies 96 meV per atom above another structure of this formula, a measured one (COD 1537740) in space group Fm-3m."]}, "run_times": {"this_property": ["HSE06 single point with band energies (9 atoms, 112 k-points, bands at 4 k-points): 29 s on 16 vCPUs (Intel Xeon)."]}}